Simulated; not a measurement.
{"formula": "C20H20CuN10O8", "space_group": "P-1", "property": "Bader charges", "method": {"name": "r²SCAN+rVV10, with Bader's analysis of the density", "program": "our DFT code", "known_error": "In our tests on over 100 crystals, our DFT code's and VASP's mean charges of an element differed by 0.01 e in the median, and by about 0.3 e at most, in perchlorates, where our DFT code's match a calculation with all the electrons."}, "notes": ["Sites are numbered by element in the order of the structure's list, and are given only where an element's atoms differ by 0.05 e or more.", "A Bader charge is not an oxidation state: in a salt it's usually smaller, and in an alloy it also counts how the atoms share the space.", "Our own script averages the atoms' charges, and gives any maximum of the density on a bond between two like atoms of a non-metal or metalloid to those atoms.", "The remaining notes are on the crystal's structure and ground state.", "Without a U, the gap in r²SCAN+rVV10 of a compound with moments on an open d shell can be several times too narrow.", "r²SCAN+rVV10 can choose the wrong magnetic order, or give one to a crystal that really has none."], "caution": "The crystal's structure or ground state is in some doubt; see the notes after the results.", "structure": {"cell": {"a": 8.001, "b": 8.227, "c": 9.265, "alpha": 106.93, "beta": 99.66, "gamma": 96.15}, "sites": [["Cu", "1a", 0, 0, 0], ["C", "2i", 0.1038, 0.3571, 0.2182], ["C", "2i", 0.1314, 0.2792, 0.6758], ["C", "2i", 0.1939, 0.4026, 0.8204], ["C", "2i", 0.214, 0.9373, 0.7463], ["C", "2i", 0.2295, 0.2576, 0.5627], ["C", "2i", 0.2396, 0.4883, 0.2791], ["C", "2i", 0.324, 0.26, 0.1356], ["C", "2i", 0.354, 0.5034, 0.8514], ["C", "2i", 0.3906, 0.3565, 0.5947], ["C", "2i", 0.4528, 0.4788, 0.7392], ["O", "2i", 0.0234, 0.8233, 0.3594], ["O", "2i", 0.1726, 0.8099, 0.1237], ["O", "2i", 0.3712, 0.9342, 0.331], ["O", "2i", 0.4336, 0.8918, 0.1053], ["N", "2i", 0.1437, 0.9655, 0.8484], ["N", "2i", 0.1577, 0.2156, 0.1293], ["N", "2i", 0.2866, 0.8959, 0.628], ["N", "2i", 0.3279, 0.8789, 0.1863], ["N", "2i", 0.3786, 0.4252, 0.2265], ["H", "2i", 0.0277, 0.6449, 0.77], ["H", "2i", 0.0735, 0.8131, 0.2661], ["H", "2i", 0.1172, 0.4198, 0.9082], ["H", "2i", 0.1802, 0.1606, 0.4513], ["H", "2i", 0.204, 0.8745, 0.5242], ["H", "2i", 0.2506, 0.6189, 0.3522], ["H", "2i", 0.4058, 0.1791, 0.0778], ["H", "2i", 0.4081, 0.9623, 0.6406], ["H", "2i", 0.4022, 0.6002, 0.9629], ["H", "2i", 0.4677, 0.3376, 0.5072]], "relaxed_in": "r²SCAN+rVV10", "starting_structure": "a measured one from the Crystallography Open Database"}, "values": {"mean_charges_e": {"Cu": 1.24, "C": 0.45, "O": -0.74, "N": -0.92, "H": 0.25}, "charges_of_unlike_sites_e": {"C1": 0.44, "C2": 0.54, "C3": -0.02, "C4": 1.8, "C5": 0.0, "C6": 0.35, "C7": 1.04, "C8": -0.01, "C9": -0.01, "C10": 0.32, "O1": -1.24, "O2": -0.61, "O3": -0.58, "O4": -0.54, "N1": -1.41, "N2": -1.3, "N3": -1.38, "N4": 0.88, "N5": -1.38, "H1": 0.12, "H2": 0.65, "H3": 0.07, "H4": 0.09, "H5": 0.52, "H6": 0.13, "H7": 0.19, "H8": 0.53, "H9": 0.1, "H10": 0.07}, "mean_basin_volumes_Å3": {"Cu": 9.9, "C": 10.0, "O": 15.2, "N": 13.1, "H": 4.7}}, "ground_state": {"method": "r²SCAN+rVV10", "program": "our DFT code", "energy_above_hull_meV_per_atom": 353, "magnetic_order": "ferromagnetic", "kind_of_order_is_decided_in_this_method": false}, "notes_on_the_results": {"notes": ["The remaining notes are on the crystal's structure and ground state.", "Its volume ends 8% smaller than in the measured structure from which it began. The calculation leaves out thermal and zero-point expansion.", "The magnetic order is undecided, since the lowest states are too close to rank with confidence. The spins lie 8.0 Å or more apart and hardly couple, so they would be paramagnetic at all but the lowest temperatures."]}, "run_times": {"this_property": ["Our DFT code, r²SCAN+rVV10 single point with Bader charges (59 atoms, 80 k-points, spin-polarised): 3.0 min on 16 vCPUs (Intel Xeon)."]}}